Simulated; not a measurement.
{"formula": "InN", "space_group": "P6_3mc", "property": "the elastic constants, and the bulk, shear and Young's moduli, in HSE06+D3", "method": {"name": "small strains in HSE06, starting from the crystal as relaxed in HSE06+D3", "program": "dft", "run_in": "HSE06+D3", "as_run": ["The DFT code strained the relaxed crystal in HSE06+D3. Its stresses aren't corrected for its coarse k-mesh, since r²SCAN may not hold this insulator's state."], "in_general": "The crystal is relaxed in HSE06, with D3 dispersion if its ground state is in HSE06+D3 or has layers, chains or molecules, and strained slightly along each independent direction, in its magnetic order. Each cell's atoms are relaxed on a coarse k-mesh, and r²SCAN's change of stress on a fine one corrects for that, except in magnetic, correlated or nearly gapless insulators. The moduli are Hill's means at 0 K. The DFT code relaxes the crystal and each strained cell's atoms, and gives the stresses. Our own scripts combine them and fit the constants."}, "notes": ["The DFT code strained the relaxed crystal in HSE06+D3. Its stresses aren't corrected for its coarse k-mesh, since r²SCAN may not hold this insulator's state."], "values": {"bulk_modulus_in_HSE06+D3_in_GPa": 153, "shear_modulus_in_HSE06+D3_in_GPa": 60, "Young's_modulus_in_HSE06+D3_in_GPa": 160}, "structure": {"cell": {"a": 3.51, "c": 5.652}, "sites": [["In", "2b", "1/3", "2/3", 0], ["N", "2b", "1/3", "2/3", 0.3798]], "relaxed_in": "HSE06+D3", "starting_structure": "a measured one from the Crystallography Open Database"}, "notes_on_the_results": {"notes": ["Elastic constants in GPa (atoms relaxed under strains of about 1%, x along a and y in the plane of a and b): C₁₁ = 242, C₁₂ = 122, C₁₃ = 102, C₃₃ = 244, C₄₄ = 54.5.", "A polycrystal, by Hill's mean: bulk modulus 153 GPa, shear modulus 60.3 GPa, Young's modulus 160 GPa, Poisson's ratio 0.33."]}, "run_times": {"this_calculation": ["HSE06+D3 relaxation in a fixed cell for the elastic constants, 5 runs (4 atoms, 144 k-points): from 16 s (2 steps) to 63 s (5 steps) on 16 vCPUs (Intel Xeon), summing to 3.1 min."]}}